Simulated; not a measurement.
{"formula": "NaF", "space_group": "Fm-3m", "property": "Seebeck coefficient against doping and temperature", "of": {"carriers": "holes"}, "method": {"name": "Boltzmann equation at a constant relaxation time, on HSE06's bands with spin–orbit coupling, as our own script fitted them to its levels and r²SCAN's", "program": "The DFT code and BoltzTraP2 26.3.1", "known_error": "In our only tests with gaps over 1 eV in r²SCAN, on three oxides and TiCoSb, whose gaps reach 2.2 eV, it fell short of all 14 measured coefficients, typically by a third."}, "notes": ["BoltzTraP2 interpolated the bands from 89 k-points that symmetry leaves distinct, and misses further points near the edges by about 1 meV.", "Each mass is that of one parabolic band with as many holes and the same conductivity or Seebeck coefficient.", "While one sign of carrier conducts, the coefficient depends on how the relaxation time changes with energy, and not on its length. The second set of values has scattering in proportion to the density of states, which in doped crystals missed measurements by more, nearly always falling short, and sometimes had the wrong sign.", "Doping only moves the Fermi level in the static crystal's bands, which is crude at 10²¹ per cm³. Phonon drag and polarons are left out, and whether the crystal can be so doped or so heated isn't calculated.", "The remaining notes are on the crystal's structure and ground state.", "The gap of a halide in r²SCAN is typically 25 to 35% too narrow, by our tests."], "caution": "Some of these results are doubtful; see the notes after them.", "values": {"net_doping_per_cm3": [1e+18, 1e+19, 1e+20, 1e+21], "seebeck_coefficient_microvolt_per_K": {"300 K": [780, 582, 386, 206], "600 K": [902, 704, 506, 313], "900 K": [966, 768, 570, 374]}, "seebeck_coefficient_with_scattering_by_density_of_states_microvolt_per_K": {"300 K": [698, 500, 304, 130], "600 K": [812, 614, 416, 226], "900 K": [883, 685, 487, 293]}, "conductivity_over_relaxation_time_1e18_per_ohm_m_s": {"300 K": [0.0043, 0.043, 0.43, 4.1], "600 K": [0.0037, 0.037, 0.37, 3.6], "900 K": [0.0032, 0.033, 0.32, 3.2]}, "fermi_level_below_the_valence_band_top_eV": {"300 K": [-0.17, -0.11, -0.05, 0.02], "600 K": [-0.4, -0.28, -0.16, -0.04], "900 K": [-0.66, -0.49, -0.31, -0.12]}, "conductivity_mass_in_electron_masses": {"300 K": [6.6, 6.6, 6.6, 6.9], "600 K": [7.6, 7.6, 7.6, 7.7], "900 K": [8.7, 8.7, 8.7, 8.8]}, "seebeck_mass_in_electron_masses": {"300 K": [9.2, 9.2, 9.3, 10], "600 K": [12, 12, 12, 12], "900 K": [13, 13, 13, 13]}, "highest_power_factor_over_relaxation_time_1e10_W_per_m_K2_s": {"300 K": 17, "600 K": 36, "900 K": 45}, "doping_at_that_power_factor_per_cm3": {"300 K": 1e+21, "600 K": 1e+21, "900 K": 1e+21}, "seebeck_coefficient_at_that_power_factor_microvolt_per_K": {"300 K": 206, "600 K": 313, "900 K": 374}, "gap_of_these_bands_eV": 8.61}, "structure": {"cell": {"a": 4.594}, "sites": [["Na", "4a", 0, 0, 0], ["F", "4b", 0.5, 0.5, 0.5]], "relaxed_in": "r²SCAN", "starting_structure": "a measured one from the Crystallography Open Database"}, "ground_state": {"method": "r²SCAN", "program": "dft", "energy_above_hull_meV_per_atom": 0, "magnetic_order": "none"}, "notes_on_the_results": {"notes": ["The holes are so heavy that they may hop rather than move in bands, which the calculation assumes.", "The bands are r²SCAN's, corrected by a fit to HSE06's own levels at 64 k-points. Near the edges the fit misses a point that is left out of it by about 1 meV, on average.", "The bands have a gap of 8.61 eV, against a gap of 7.26 eV in r²SCAN with spin–orbit coupling.", "Within 0.3 eV of their top, the valence bands have maxima at Γ (one valley, shared by 2 bands) and at Γ (one valley, 0.07 eV lower).", "The highest power factor is sought among the dopings of 10¹⁷ to 10²¹ per cm³ that give the coefficient the carriers' own sign, and leave the Fermi level within 0.5 eV of the gap. At 300, 600 and 900 K it is still rising at one of those limits."]}, "run_times": {"this_property": ["r²SCAN+SOC single point with band energies, 4 runs (2 atoms, 7×7×7 k-mesh): from 5 s (bands at 7 k-points) to 6 s (bands at 16 k-points) on 4 vCPUs (Intel Xeon), summing to 23 s.", "Gaussian-process model of a hybrid's correction to the bands, 3 runs: 1 to 2 s each on 4 vCPUs (AMD EPYC), summing to 5 s.", "HSE06+SOC single point with band energies, 2 runs (2 atoms, 6×6×6 k-mesh, light settings): 9 s (bands at 20 k-points) and 17 s (bands at 28 k-points) on 16 vCPUs (Intel Xeon).", "BoltzTraP2, band interpolation and Boltzmann transport (2 atoms, 4 bands, 89 irreducible k-points): 14 s on 4 vCPUs (AMD EPYC).", "BoltzTraP2, band interpolation and search for valleys (2 atoms, 4 bands, 89 irreducible k-points): 5 s on 4 vCPUs (AMD EPYC).", "Together these used 10 vCPU-minutes."]}}